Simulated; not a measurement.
{"formula": "CsB9H14", "space_group": "P-1", "property": "surface energy and band edges", "of": {"face": "(0 1 0)", "termination": "H, with BH2 at 1.11 Å beneath it as cut"}, "method": {"name": "r²SCAN on a slab, with HSE06 for the band edges that are marked so", "program": "dft", "known_error": "In our tests on ten faces, ionisation energies were on average 0.4 eV off in HSE06 and 0.8 in r²SCAN, and up to 1.1 and 1.7 too low (MgO), and seven faces' affinities 0.3 and 0.4 eV off on average, and up to 0.9 and 1.2; the surface energy is untested."}, "notes": ["The cut isn't flat, but goes round some atoms.", "The cut breaks 7.2 Cs–H (3.11 to 3.20 Å) bonds per nm², besides 7.2 Cs–H (3.33 to 3.53 Å) contacts, for the two new faces together.", "The slab is bare and stoichiometric. A learned potential (PET-OMat) chose its cut and starting positions, from which r²SCAN relaxed it, with its middle held. A reconstruction may have been missed.", "The remaining notes are on the crystal's structure and ground state.", "The gap in r²SCAN is typically 20 to 30% too narrow, by our tests."], "caution": "Some of these results are doubtful; see the notes after them.", "structure": {"cell": {"a": 5.717, "b": 8.786, "c": 9.808, "alpha": 87.53, "beta": 83.55, "gamma": 81.73}, "sites": [["Cs", "2i", 0.0887, 0.2814, 0.2844], ["B", "2i", 0.1127, 0.1405, 0.7712], ["B", "2i", 0.1391, 0.3148, 0.8521], ["B", "2i", 0.177, 0.3044, 0.6691], ["B", "2i", 0.2571, 0.1292, 0.9183], ["B", "2i", 0.2838, 0.1142, 0.6148], ["B", "2i", 0.3508, 0.9951, 0.7698], ["B", "2i", 0.3819, 0.3851, 0.7531], ["B", "2i", 0.4062, 0.296, 0.9179], ["B", "2i", 0.4655, 0.2757, 0.5813], ["H", "2i", 0.0305, 0.6058, 0.0946], ["H", "2i", 0.0782, 0.9013, 0.2215], ["H", "2i", 0.1806, 0.0809, 1.0268], ["H", "2i", 0.0342, 0.3855, 0.6084], ["H", "2i", 0.199, 0.0683, 0.5213], ["H", "2i", 0.2959, 0.8679, 0.785], ["H", "2i", 0.3385, 0.7318, 0.3821], ["H", "2i", 0.4505, 0.3592, 0.0145], ["H", "2i", 0.4166, 0.5158, 0.7409], ["H", "2i", 0.4303, 0.688, 0.1827], ["H", "2i", 0.4604, 0.3369, 0.4699], ["H", "2i", 0.4401, 0.0028, 0.2321], ["H", "2i", 0.5081, 0.1192, 0.5806], ["H", "2i", 0.482, 0.1473, 0.9281]], "relaxed_in": "r²SCAN", "starting_structure": "a measured one from the Crystallography Open Database", "slab": {"atoms": 144, "thickness_A": 26.1, "surface_cell": {"a": 5.72, "b": 9.81, "gamma": 96.4}}}, "values": {"surface_energy_J_per_m2": 0.073, "ionisation_energy_eV": 5.89, "electron_affinity_eV": 1.83, "ionisation_energy_hse06_eV": 6.25, "electron_affinity_hse06_eV": 1.52, "gap_at_face_eV": 4.06, "tensile_surface_stress_averaged_over_directions_N_per_m": 0.0, "outer_atoms_move_out_from_slab_middle_A": {"H": 0.05}}, "ground_state": {"method": "r²SCAN", "program": "dft", "energy_above_hull_meV_per_atom": 71, "magnetic_order": "none"}, "notes_on_the_results": {"notes": ["The face is weakly bound and r²SCAN lacks long-range dispersion forces, so its surface energy may be too low."]}, "run_times": {"this_property": ["The learned potential PET-OMat, first guess at the structure, which DFT may not use (48 atoms): 14 s on 4 vCPUs (AMD EPYC).", "The learned potential PET-OMat, screening and relaxations of candidate slabs, 4 runs: from 3.0 min (at most 128 atoms, 1 face) to 10 min (at most 200 atoms, 8 faces) on 16 vCPUs, summing to 23 min.", "r²SCAN relaxation in a fixed cell, 7 runs (cell with vacuum): from 39 s (96 atoms, 4 k-points, 8 steps) to 85 s (144 atoms, 4 k-points, 7 steps) on 16 vCPUs (Intel Xeon), summing to 6.8 min.", "r²SCAN single point, 13 runs: from 8 s (48 atoms, 45 k-points) to 46 s (144 atoms, 12 k-points, cell with vacuum) on 16 vCPUs, summing to 5.2 min.", "r²SCAN single point with band energies, 5 runs: from 7 s (48 atoms, 12 k-points, bands at 1 k-point) to 91 s (144 atoms, 12 k-points, bands at 22 k-points, cell with vacuum) on 16 vCPUs (Intel Xeon), summing to 4.8 min.", "HSE06 single point with band energies (48 atoms, 12 k-points, bands at 3 k-points): 26 s on 16 vCPUs (Intel Xeon).", "HSE06 single point, 3 runs (96 atoms, cell with vacuum): from 94 s (4 k-points) to 2.0 min (6 k-points) on 16 vCPUs (Intel Xeon), summing to 5.3 min.", "Together these used 12 vCPU-hours.", "These runs were for 4 cuts of its faces together."]}}